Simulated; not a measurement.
{"formula": "KUS2", "space_group": "R-3m", "property": "band gap", "method": {"name": "HSE06, without phonons or spin–orbit coupling", "program": "dft", "known_error": "We have no test on such magnets, and in our tests on four magnetic dioxides of actinides HSE06 missed the measured gap by 0.3 eV on average."}, "notes": ["HSE06 with spin–orbit coupling isn't set up here for magnets.", "Spin–orbit coupling, which is left out, splits a partly filled f shell, and may change this gap markedly.", "Coordinates of k are in the reciprocal axes of the conventional cell.", "The remaining notes are on the crystal's structure and ground state.", "A partly filled 5f shell has several states in r²SCAN, and a calculation can end in one that is up to 0.1 eV per atom above the lowest, with another gap and another ranking of the magnetic orders.", "The ground state's moments on uranium are the spins alone, without the orbital moments that spin–orbit coupling brings. The real moments on uranium, and their order, may be quite different, or they may vanish.", "r²SCAN puts the filled 5f levels of uranium too high and the empty ones too low, which can close a gap, and then makes its magnetic order unreliable.", "r²SCAN+rVV10 can give a metal moments that are too large, or that the real one lacks, and can choose the wrong order."], "caution": "The crystal's structure or ground state is in some doubt; see the notes after the results.", "values": {"band_gap_eV": 0.11, "gap_type": "direct", "valence_top_at": "zone-boundary point k = (0, 0.5, 1)", "conduction_bottom_at": "zone-boundary point k = (0, 0.5, 1)", "least_direct_gap_eV": 0.11, "band_gap_with_spin_orbit_eV": null}, "structure": {"cell": {"a": 4.075, "c": 22.121}, "sites": [["K", "3a", 0, 0, 0], ["U", "3b", 0, 0, 0.5], ["S", "6c", 0, 0, 0.2371]], "relaxed_in": "r²SCAN+rVV10", "starting_structure": "a calculated one from the Alexandria database"}, "ground_state": {"method": "r²SCAN+rVV10", "program": "dft", "energy_above_hull_meV_per_atom": 0, "band_gap_eV": 0.0, "band_gap_with_spin_orbit_eV": 0.0, "magnetic_order": "ferromagnetic", "kind_of_order_is_decided_in_this_method": false}, "notes_on_the_results": {"notes": ["Both edges belong to the majority spin.", "The remaining notes are on the crystal's structure and ground state.", "The magnetic order is undecided, since the lowest states are too close to rank with confidence.", "The ground state's bands, in r²SCAN+rVV10, touch or overlap only slightly, and that functional can close a real gap."]}, "run_times": {"this_property": ["HSE06 single point with band energies, 3 runs (4 atoms, 196 k-points, spin-polarised): from 3.0 min (bands at 12 k-points) to 4.8 min (bands at 5 k-points) on 16 vCPUs, summing to 12 min.", "PBEsol+U single point, 2 runs (4 atoms, 36 k-points, spin-polarised): 4 to 7 s each on 4 vCPUs (Intel Xeon).", "PBEsol+U search for the lowest filling of the orbitals (4 atoms, 36 k-points, spin-polarised, light settings): 6 s on 4 vCPUs (Intel Xeon).", "Together these used 3.2 vCPU-hours."]}}